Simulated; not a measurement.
{"formula": "Ba2Pt6InGe", "space_group": "C2/m", "property": "optical response and colour of a metal", "method": {"name": "r²SCAN", "program": "dft", "known_error": "In our tests on 21 metals, its reflectance near 633 nm missed the measured one by 4 percentage points in the median, but by 19 to 28 in copper, TiN and AuAl₂, and in an earlier test by 38 in VN."}, "notes": ["The spectrum is that of independent particles, without local fields or spin–orbit coupling. The free electrons' damping isn't calculated, but taken as 0.1 eV. The transitions between bands are smeared by 0.1 eV, and their lifetimes, which would smooth peaks and dips, are left out.", "A reflectance is a flat surface's at normal incidence, and the colour is that of its mirror reflection in daylight. They and ε are means over polarisations. The film is free-standing and has that mean ε, and the sunlight is AM1.5G. The sphere is far smaller than the wavelength, and a value for a range is a mean over photon energy. The dip is the lowest clear local minimum from 390 to 750 nm, and its place is only rough.", "The lowest plasmon is taken as the first energy at which ε₁ rises through zero with an ε₂ under 2, or under 5 if that zero is sharp. The strongest peak of energy loss can lie far higher. Over 8 eV ε₁ often grazes zero, so the plasmon can be many eV wide, and another zero could have counted. Its energy hasn't been tested against measurement."], "values": {"unscreened_plasma_energy_of_free_electrons_eV": 3.0, "least_unscreened_plasma_energy_over_polarisations_eV": 2.21, "polarisation_of_plasmon_and_onset": "in the direction in which the crystal conducts best", "lowest_plasmon_eV": 11.21, "interband_onset_eV": null, "reflectance_percent": {"450 nm": 53, "550 nm": 51, "633 nm": 52, "650 nm": 52}, "permittivity_at_633_nm": {"ε1": 3.1, "ε2": 20}, "dip_in_reflectance": {"wavelength_nm": 740, "reflectance_percent": 50}, "interband_ε2": {"0.5 eV": 51, "0.75 eV": 31, "1 eV": 22, "1.25 eV": 22, "1.5 eV": 20, "2 eV": 20, "3 eV": 12, "5 eV": 4.9}, "colour_CIELAB": {"L*": 77, "a*": 2, "b*": -2, "C*": 2}, "sunlight_absorbed_by_an_opaque_piece_percent": 47, "daylight_through_a_10_nm_film_percent": 24, "width_of_hyperbolic_range_eV": 0.0, "absorption_of_a_small_sphere_in_water_um2_per_um3": {"400 to 700 nm": 16, "700 to 1350 nm": 5.9}, "mean_interband_ε2_from_800_to_2500_nm": 27}, "structure": {"cell": {"a": 12.449, "b": 5.632, "c": 8.606, "beta": 130.38}, "sites": [["Ba", "4i", 0.2521, 0, 0.8064], ["Pt", "4i", 0.251, 0, 0.3861], ["Pt", "8j", 0.0307, 0.2462, 0.2957], ["In", "2a", 0, 0, 0], ["Ge", "2d", 0, 0.5, 0.5]], "relaxed_in": "r²SCAN", "starting_structure": "a calculated one from the Alexandria database"}, "ground_state": {"method": "r²SCAN", "program": "dft", "energy_above_hull_meV_per_atom": 44, "magnetic_order": "none"}, "notes_on_the_results": {"notes": ["The free electrons' plasma energy is 3.00 eV (3.6 along b, 3.1 at 23° from a and 2.2 at 63° from c). The plasmon is given for light polarised in the direction in which the crystal conducts best. That polarisation's ε₁ first rises through zero at 1.30 eV, but with an ε₂ of 19 that is too damped to count as a plasmon. The lowest zero that is sharp, or has little loss, is the plasmon at 11.21 eV.", "For light polarised in the direction in which the crystal conducts best, the ε₂ of the transitions between bands is already over 1 at 0.3 eV, the lowest energy that is looked at, so no onset is given. A clear window, in which it stays under 1 just above the plasmon, is looked for only where the plasmon lies under 5 eV.", "At 633 nm, depending on the polarisation, the reflectance runs from 51 to 53%, a contrast of 3 points by the unrounded values.", "The absorption of a small sphere of it in water has no strong, clear peak between 0.5 and 5 eV, but rises to 75 μm² per μm³ by 5 eV. The sphere's plasmon needs ε₁ near −3.5 and a small ε₂.", "From 0.36 eV to 1.30 eV, ε₁ is negative for one polarisation and positive for another, and that is the widest of several such stretches. But to count as hyperbolic it has to be larger in size than ε₂ in both, and no such range is 0.05 eV wide. Within that stretch it comes nearest at 0.74 eV, where ε is −16 + 36i along b and 9.9 + 23i perpendicular to the ab plane."]}, "run_times": {"this_property": ["r²SCAN single point with independent-particle optics (10 atoms, 288 k-points, 144-point k-mesh for the optics, 184 bands, k·p interpolation between the k-points): 37 s on 16 vCPUs (AMD EPYC)."]}}